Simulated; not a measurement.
{"formula": "La2UO6", "space_group": "Immm", "property": "effective masses", "method": {"name": "r²SCAN without spin–orbit coupling or phonons, as the bare bands' conductivity masses, averaged over each edge's carriers at 300 K", "program": "The DFT code and BoltzTraP2 26.3.1"}, "notes": ["A carrier's mass is the harmonic mean over directions.", "The distance to the next band is the least at one k-point, among the states within 0.1 eV of the edge.", "Values are capped at 50 mₑ. A heavier mass is only rough, and the interpolation's noise can make it far too light.", "In reality an actinide's 5f bands are much changed by spin–orbit coupling and by correlation, which are left out, so the figures for any edge that is made of them are only a rough guide.", "Coordinates of k are in the reciprocal axes of the conventional cell.", "The remaining notes are on the crystal's structure and ground state.", "Where empty 5f levels set the gap, that in r²SCAN can be far narrower than a hybrid functional's, and we haven't tested it against measurement.", "With spin–orbit coupling a gap in r²SCAN is usually too narrow, so it needn't be nearer the real one than the gap without."], "caution": "Some of these results are doubtful; see the notes after them.", "structure": {"cell": {"a": 3.962, "b": 5.585, "c": 11.501}, "sites": [["La", "4i", 0, 0, 0.3363], ["U", "2a", 0, 0, 0], ["O", "4h", 0, 0.2793, 0.5], ["O", "8l", 0, 0.2321, 0.1486]], "relaxed_in": "r²SCAN", "starting_structure": "a calculated one from the Materials Project"}, "values": {"electron_mass_mₑ": 4.8, "electron_masses_by_direction_mₑ": {"along a": 1.6, "along b": "over 50", "along c": "over 50"}, "electron_density_of_states_mass_mₑ": 13, "effective_density_of_conduction_states_at_300_K_per_cm3": 1.2e+21, "conduction_bottom_at": "zone-boundary point k = (0.5, 0, 0.5)", "distance_to_the_next_conduction_band_eV": 0.39, "hole_mass_mₑ": 2.3, "hole_masses_by_direction_mₑ": {"along b": 1.5, "along a": 1.9, "along c": 10}, "hole_density_of_states_mass_mₑ": 7.6, "effective_density_of_valence_states_at_300_K_per_cm3": 5.2e+20, "valence_top_at": "near k = (0.33, 0.5, 0)", "distance_to_the_next_valence_band_eV": 0.17}, "ground_state": {"method": "r²SCAN", "program": "dft", "energy_above_hull_meV_per_atom": 0, "magnetic_order": "none"}, "notes_on_the_results": {"notes": ["Electrons, whose edge lies at the zone-boundary point k = (0.5, 0, 0.5): 1.61 mₑ along a, 110 along b and 1200 along c, with a harmonic mean of 4.77. Their density-of-states mass, with all bands and valleys, is 13.2 mₑ. At the edge's own wavevector, the next band lies 0.52 eV higher. Among the states within 0.1 eV of the edge, that vertical distance falls to about 0.39 eV.", "HSE06 puts the valence top near k = (0, 0, 0.46), so the holes' masses may differ from these."], "on_the_method": {"known_error": "We have no test on bands as narrow as its electrons', whose masses depend strongly on the functional, and whose real carriers often hop as small polarons."}}, "run_times": {"this_property": ["r²SCAN single point with band energies, 2 runs (9 atoms, 64 k-points): 9 s (bands at 77 k-points) and 10 s (bands at 2 k-points) on 4 vCPUs.", "r²SCAN single point with band energies, 4 runs (9 atoms, 64 k-points): from 7 s (bands at 254 k-points) to 12 s (bands at 320 k-points) on 16 vCPUs, summing to 38 s.", "BoltzTraP2, band interpolation and Boltzmann transport (9 atoms, 5 bands, 591 irreducible k-points): 11 s on 4 vCPUs (AMD EPYC).", "Together these used 12 vCPU-minutes."]}}